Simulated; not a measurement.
{"formula": "MgFePt2", "space_group": "P4/mmm", "property": "magnetic ground state among collinear orders", "method": {"name": "r²SCAN", "program": "dft", "known_error": "On metals of V to Ni other than oxides and halides in our tests, it told rightly whether a magnet has a net moment or is an antiferromagnet in 82 of 96, made strong magnets' net moments 14% too large on average, and gave moments to 13 of 22 that have no magnetic order. Its competing phases and elements may have used any of our builds. Put on one zero, their energies agreed within 0.13 meV per atom in nine of ten, but about one magnetic run in fifty ended in another state."}, "notes": ["The moments are spins alone, and a site's is that within a sphere whose radius is about 0.4 of its atom's shortest bond.", "The values with spin–orbit coupling rest on a further run, with no atom moved and the spins started along c. All the others leave it out.", "r²SCAN puts the magnetic metals Cr, Fe and Co too low in energy beside many of their compounds, so one that has been made can seem unstable, most of all where that element is among its competing phases.", "Plain r²SCAN's moments in the antiferromagnetic metals that we tested were about right where the measured ones are large, but 1 to 2 μB too high where those are about 2 μB or less. Plain r²SCAN also gives moments, small or large, to many metals that have no magnetic order."], "caution": "Some of these results are doubtful; see the notes after them.", "values": {"magnetic_order": "antiferromagnetic", "kind_of_order_is_decided_in_this_method": false, "net_moment_μB_per_formula_unit": 0.0, "site_moments_μB": {"Fe": [3.4, -3.4]}, "with_spin_orbit": {"sizes_of_spin_moments_μB": {"Fe": 3.39}}, "without_it_on_the_same_k_points": {"sizes_of_spin_moments_μB": {"Fe": 3.4}}, "list_of_orders": [{"order": "parallel spins", "energy_meV_per_magnetic_atom": 0}, {"order": "spins opposed in none of the Fe–Fe pairs at 2.86 Å and half at 7.21 Å", "energy_meV_per_magnetic_atom": 12.8}, {"order": "the ground state's order (spins opposed in all of the Fe–Fe pairs at 2.86 Å and all at 7.21 Å)", "energy_meV_per_magnetic_atom": 17.1}, {"order": "spins opposed in none of the Fe–Fe pairs at 2.86 Å and all at 7.21 Å", "energy_meV_per_magnetic_atom": 36}]}, "structure": {"cell": {"a": 2.874, "c": 7.176}, "sites": [["Mg", "1a", 0, 0, 0], ["Fe", "1b", 0, 0, 0.5], ["Pt", "2h", 0.5, 0.5, 0.267]], "relaxed_in": "r²SCAN", "starting_structure": "a calculated one from the Alexandria database"}, "ground_state": {"method": "r²SCAN", "program": "dft", "energy_above_hull_meV_per_atom": 31}, "notes_on_the_results": {"notes": ["By their coarse meshes of k-points, the list's energies can be several meV off.", "The magnetic order is undecided, since the lowest states are too close to rank with confidence. One of them has a net moment of 3.7 μB per formula unit, and the values are for another. Spins are opposed in all of the Fe–Fe pairs at 2.87 Å and in none at 4.06 Å. The spins form alternating (111) layers, 2.0 Å apart.", "This is the lowest state found from ten collinear starts. The list's distances and energies, per Fe, are from rougher runs with fewer k-points, on the structure relaxed from parallel spins. With the two compared states relaxed and with the full k-points, this state lies 0.9 meV per Fe below parallel spins. The list leaves out further states, from +56 up.", "This order ends lower than in the list, after a relaxation that shifts atoms by up to 0.04 Å."]}}